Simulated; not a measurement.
{"formula": "Ba2PuOsO6", "space_group": "Fm-3m", "property": "band gap", "method": {"name": "HSE06, without phonons or spin–orbit coupling", "program": "dft", "known_error": "We have no test on such magnets, and in our tests on four magnetic dioxides of actinides HSE06 missed the measured gap by 0.3 eV on average."}, "notes": ["Whether the gap is direct is judged in the zone of the magnetic cell, which is twice as large as the crystal's primitive cell and folds its bands.", "HSE06 with spin–orbit coupling isn't set up here for magnets.", "Spin–orbit coupling, which is left out, splits a partly filled f shell, and may change this gap markedly.", "The remaining notes are on the crystal's structure and ground state.", "A partly filled 5f shell has several states in r²SCAN, and a calculation can end in one that is up to 0.1 eV per atom above the lowest, with another gap and another ranking of the magnetic orders.", "r²SCAN puts the filled 5f levels of plutonium too high and the empty ones too low, which can close a gap.", "Without a U, r²SCAN can turn an insulating oxide or halide with moments into a metal.", "The magnetic orders were compared without spin–orbit coupling, which is strong on Os, and can change which is lowest.", "r²SCAN can give a metal moments that are too large, or that the real one lacks, and can choose the wrong order."], "caution": "Some of these results are doubtful; see the notes after them.", "structure": {"cell": {"a": 8.45}, "sites": [["Ba", "8c", 0.25, 0.25, 0.25], ["Pu", "4a", 0, 0, 0], ["Os", "4b", 0.5, 0.5, 0.5], ["O", "24e", 0.2658, 0, 0]], "relaxed_in": "r²SCAN", "starting_structure": "a calculated one from the Alexandria database"}, "values": {"band_gap_eV": 0.23, "gap_type": "indirect", "least_direct_gap_eV": 0.33, "band_gap_with_spin_orbit_eV": null}, "ground_state": {"method": "r²SCAN", "program": "dft", "energy_above_hull_meV_per_atom": 19, "band_gap_eV": 0.0, "band_gap_with_spin_orbit_eV": 0.0, "magnetic_order": "antiferromagnetic"}, "notes_on_the_results": {"notes": ["HSE06 can hold up moments and open a false gap in a compound of a 4d or 5d metal that is really a metal, as many ruthenates and molybdates are.", "The remaining notes are on the crystal's structure and ground state.", "The ground state's moments on plutonium are the spins alone, without the orbital moments that spin–orbit coupling brings. The real moments on plutonium, and their order, may be quite different, or they may vanish.", "In its magnetic order, a distortion strains the crystal by up to 0.6%, which is averaged out in the structure that is given.", "Spin–orbit coupling takes the ground state's density of states at the Fermi level from 0.13 to 0.05 per eV per atom."]}, "run_times": {"this_property": ["HSE06 single point with band energies, 2 runs (20 atoms, 64 k-points, bands at 3 k-points, spin-polarised): 9.9 to 14 min each on 16 vCPUs (Intel Xeon).", "HSE06 single point with band energies (20 atoms, 64 k-points, bands at 3 k-points, spin-polarised): 3.5 min on 32 vCPUs (Intel Xeon).", "PBEsol+U single point, 6 runs (20 atoms, 8 k-points, spin-polarised): 16 to 33 s each on 4 vCPUs (Intel Xeon), summing to 2.6 min.", "PBEsol+U search for the lowest filling of the orbitals (20 atoms, 8 k-points, spin-polarised, light settings): 2.1 min on 4 vCPUs (Intel Xeon).", "Together these used 8.7 vCPU-hours."]}}